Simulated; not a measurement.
{"formula": "K2RaF4", "space_group": "I4_1/amd", "property": "band gap", "method": {"name": "HSE06, without phonons or spin–orbit coupling, but for the values that name the coupling", "program": "dft"}, "notes": ["The change that spin–orbit coupling makes to the gap is from HSE06 made self-consistent with it.", "The remaining notes are on the crystal's structure and ground state.", "Nearly all the compounds of Ra from which the hull is built are copies of like elements' compounds, so a missing competing phase is likelier than usual."], "structure": {"origin_choice": 2, "cell": {"a": 8.35, "c": 8.114}, "sites": [["K", "8c", 0, 0, 0], ["Ra", "4b", 0, 0.25, 0.375], ["F", "16h", 0, 0.0692, 0.6805]], "relaxed_in": "r²SCAN", "starting_structure": "a guess, made by putting other elements into another crystal's structure, with its cell estimated from like compounds, by learned potentials and a fit to DFT's volumes"}, "values": {"band_gap_eV": 7.57, "gap_type": "direct", "valence_top_at": "Γ", "conduction_bottom_at": "Γ", "least_direct_gap_eV": 7.57, "band_gap_with_spin_orbit_eV": 7.33, "least_direct_gap_with_spin_orbit_eV": 7.33}, "ground_state": {"method": "r²SCAN", "program": "dft", "energy_above_hull_meV_per_atom": 45, "band_gap_eV": 6.29, "band_gap_with_spin_orbit_eV": 6.1, "magnetic_order": "none"}, "notes_on_the_results": {"on_the_method": {"known_error": "In our tests on 19 halides to which it gave over 6 eV, HSE06 was 2 eV narrower than the measured gap on average."}}, "run_times": {"this_property": ["HSE06 single point with band energies (14 atoms, 3×3×3 k-mesh, bands at 4 k-points): 20 s on 16 vCPUs (Intel Xeon).", "HSE06 single point (14 atoms, 16 k-points): 13 s on 16 vCPUs (Intel Xeon).", "HSE06+SOC single point (14 atoms, 16 k-points): 1.8 min on 32 vCPUs (Intel Xeon).", "Together these used 66 vCPU-minutes."]}}